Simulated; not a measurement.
{"formula": "MgIrAuZn", "space_group": "Pmmm", "property": "optical response and colour of a metal", "method": {"name": "r²SCAN", "program": "dft", "known_error": "In our tests on 21 metals, its reflectance near 633 nm missed the measured one by 4 percentage points in the median, but by 19 to 28 in copper, TiN and AuAl₂, and in an earlier test by 38 in VN."}, "notes": ["The spectrum is that of independent particles, without local fields or spin–orbit coupling. The free electrons' damping isn't calculated, but taken as 0.1 eV. The transitions between bands are smeared by 0.1 eV, and their lifetimes, which would smooth peaks and dips, are left out.", "A reflectance is a flat surface's at normal incidence, and the colour is that of its mirror reflection in daylight. They and ε are means over polarisations. The film is free-standing and has that mean ε, and the sunlight is AM1.5G. The sphere is far smaller than the wavelength, and a value for a range is a mean over photon energy.", "r²SCAN puts the filled d bands of Au too high, so any transitions from them begin too low, in a true metal by some tenths of an eV.", "The lowest plasmon is taken as the first energy at which ε₁ rises through zero with an ε₂ under 2, or under 5 if that zero is sharp. The strongest peak of energy loss can lie far higher. Over 8 eV ε₁ often grazes zero, so the plasmon can be many eV wide, and another zero could have counted. Its energy hasn't been tested against measurement."], "structure": {"cell": {"a": 3.558, "b": 4.063, "c": 4.148}, "sites": [["Mg", "1a", 0, 0, 0], ["Ir", "1d", 0.5, 0, 0.5], ["Au", "1f", 0.5, 0.5, 0], ["Zn", "1g", 0, 0.5, 0.5]], "relaxed_in": "r²SCAN", "starting_structure": "a calculated one from the Alexandria database"}, "values": {"unscreened_plasma_energy_of_free_electrons_eV": 5.47, "least_unscreened_plasma_energy_over_polarisations_eV": 4.81, "polarisation_of_plasmon_and_onset": "along a", "lowest_plasmon_eV": 15.09, "interband_onset_eV": null, "reflectance_percent": {"450 nm": 47, "550 nm": 55, "633 nm": 56, "650 nm": 56}, "permittivity_at_633_nm": {"ε1": -2.4, "ε2": 19}, "interband_ε2": {"0.5 eV": 56, "0.75 eV": 32, "1 eV": 23, "1.25 eV": 23, "1.5 eV": 22, "2 eV": 19, "3 eV": 13, "5 eV": 6.5}, "plasmonic_quality_−ε1/ε2_at_633_nm": 0.12, "colour_CIELAB": {"L*": 79, "a*": -1, "b*": 7, "C*": 7}, "sunlight_absorbed_by_an_opaque_piece_percent": 40, "daylight_through_a_10_nm_film_percent": 26, "width_of_hyperbolic_range_eV": 0.0, "absorption_of_a_small_sphere_in_water_um2_per_um3": {"400 to 700 nm": 17, "700 to 1350 nm": 5.9}, "mean_interband_ε2_from_800_to_2500_nm": 28}, "ground_state": {"method": "r²SCAN", "program": "dft", "energy_above_hull_meV_per_atom": 49, "magnetic_order": "none"}, "notes_on_the_results": {"notes": ["The free electrons' plasma energy is 5.47 eV (6.0 along a, 4.8 along b and 5.5 along c). The plasmon is given for light polarised along a, where the crystal conducts best. That polarisation's ε₁ first rises through zero at 2.55 eV, but with an ε₂ of 13 that is too damped to count as a plasmon. The lowest zero that is sharp, or has little loss, is the plasmon at 15.09 eV.", "For light polarised along a, the ε₂ of the transitions between bands is already over 1 at 0.3 eV, the lowest energy that is looked at, so no onset is given. A clear window, in which it stays under 1 just above the plasmon, is looked for only where the plasmon lies under 5 eV.", "The absorption of a small sphere of it in water has no strong, clear peak between 0.5 and 5 eV, but rises to 78 μm² per μm³ by 5 eV. The sphere's plasmon needs ε₁ near −3.5 and a small ε₂.", "From 2.55 eV to 3.64 eV, ε₁ is negative for one polarisation and positive for another, and that is the widest of several such stretches. But to count as hyperbolic it has to be larger in size than ε₂ in both, and no such range is 0.05 eV wide. Within that stretch it comes nearest at 2.76 eV, where ε is 1.8 + 14i along a, −0.25 + 13i along b and −2.8 + 11i along c."]}, "run_times": {"this_property": ["r²SCAN single point with independent-particle optics (4 atoms, 972 k-points, 55 bands, k·p interpolation between the k-points): 51 s on 4 vCPUs (AMD EPYC)."]}}